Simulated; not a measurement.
{"formula": "MgZrIrIn", "space_group": "F-43m", "property": "band gap", "method": {"name": "HSE06, without phonons or spin–orbit coupling, but for the values that name the coupling", "program": "dft", "known_error": "In our tests on nine compounds of Pd, Pt or Ir without moments, none an oxide, fluoride or chloride, HSE06 missed the measured gap by 0.3 eV on average, either way."}, "notes": ["In our tests on eight semiconductors of Ru or Ir, HSE06's gaps were 0.3 eV wider than measured on average, and r²SCAN's were the nearer in six.", "The change that spin–orbit coupling makes to the gap is from HSE06 made self-consistent with it."], "values": {"band_gap_eV": 1.11, "gap_type": "indirect", "valence_top_at": "L", "conduction_bottom_at": "X", "least_direct_gap_eV": 1.82, "least_direct_gap_at": "L", "band_gap_with_spin_orbit_eV": 1.11, "least_direct_gap_with_spin_orbit_eV": 1.77}, "structure": {"cell": {"a": 6.596}, "sites": [["Mg", "4a", 0, 0, 0], ["Zr", "4c", 0.25, 0.25, 0.25], ["Ir", "4b", 0.5, 0.5, 0.5], ["In", "4d", 0.75, 0.75, 0.75]], "relaxed_in": "r²SCAN", "starting_structure": "a calculated one from the Open Quantum Materials Database"}, "ground_state": {"method": "r²SCAN", "program": "dft", "energy_above_hull_meV_per_atom": 28, "band_gap_eV": 0.89, "band_gap_with_spin_orbit_eV": 0.87, "magnetic_order": "none"}, "run_times": {"this_property": ["HSE06 single point with band energies (4 atoms, 6×6×6 k-mesh, bands at 2 k-points): 9 s on 16 vCPUs (AMD EPYC).", "HSE06 single point (4 atoms, 4×4×4 k-mesh): 5 s on 16 vCPUs (AMD EPYC).", "HSE06+SOC single point (4 atoms, 4×4×4 k-mesh): 30 s on 16 vCPUs (AMD EPYC).", "Together these used 12 vCPU-minutes."]}}